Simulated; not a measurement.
{"formula": "La2Fe3IrGe4", "space_group": "P-4m2", "property": "altermagnetism and spin splitting", "method": {"name": "r²SCAN", "program": "dft", "known_error": "Its classing of a given order agreed with a second analysis for all 137 antiferromagnets in our tests, so it is as sure as the calculated order and structure."}, "notes": ["The values leave out spin–orbit coupling.", "The remaining notes are on the crystal's structure and ground state.", "r²SCAN puts the magnetic metals Cr, Fe and Co too low in energy beside many of their compounds, so one that has been made can seem unstable, most of all where that element is among its competing phases.", "r²SCAN can give a metal moments that are too large, or that the real one lacks, and can choose the wrong order."], "caution": "The crystal's structure or ground state is in some doubt; see the notes after the results.", "structure": {"cell": {"a": 4.17, "c": 10.639}, "sites": [["La", "2g", 0, 0.5, 0.2478], ["Fe", "1a", 0, 0, 0], ["Fe", "1b", 0.5, 0.5, 0], ["Fe", "1c", 0.5, 0.5, 0.5], ["Ir", "1d", 0, 0, 0.5], ["Ge", "2g", 0, 0.5, 0.6243], ["Ge", "2g", 0, 0.5, 0.8783]], "relaxed_in": "r²SCAN", "starting_structure": "a calculated one, made by putting other elements into a structure from the Materials Project or the Crystallography Open Database and relaxing it with the learned potential PET-OMat"}, "values": {"is_altermagnet": false, "largest_spin_moment_within_a_sphere_μB": 2.88}, "ground_state": {"method": "r²SCAN", "program": "dft", "energy_above_hull_meV_per_atom": 64, "magnetic_order": "antiferromagnetic"}, "notes_on_the_results": {"notes": ["In the calculated order, spins are opposed in half of the Fe1–Fe2 pairs at 2.95 Å and in all of the Fe1–Fe1 pairs at 4.17 Å. An element's sites are numbered as they come in the structure. The real crystal's pattern can be another.", "It isn't an altermagnet, since a translation takes one spin's atoms to the other's, which makes the two spins' bands the same at every k-point. None of the orders that were searched is one.", "The remaining notes are on the crystal's structure and ground state.", "In its magnetic order, a distortion strains the crystal by up to 1.3%, which is averaged out in the structure that is given."]}}